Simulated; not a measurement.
{"formula": "Y2ScIr2", "space_group": "C2/m", "property": "optical response and colour of a metal", "method": {"name": "r²SCAN", "program": "dft", "known_error": "In our tests on 21 metals, its reflectance near 633 nm missed the measured one by 4 percentage points in the median, but by 19 to 28 in copper, TiN and AuAl₂, and in an earlier test by 38 in VN."}, "notes": ["The spectrum is that of independent particles, without local fields or spin–orbit coupling. The free electrons' damping isn't calculated, but taken as 0.1 eV. The transitions between bands are smeared by 0.1 eV, and their lifetimes, which would smooth peaks and dips, are left out.", "A reflectance is a flat surface's at normal incidence, and the colour is that of its mirror reflection in daylight. They and ε are means over polarisations. The film is free-standing and has that mean ε, and the sunlight is AM1.5G. The sphere is far smaller than the wavelength, and a value for a range is a mean over photon energy.", "The lowest plasmon is taken as the first energy at which ε₁ rises through zero with an ε₂ under 2, or under 5 if that zero is sharp. The strongest peak of energy loss can lie far higher. Over 8 eV ε₁ often grazes zero, so the plasmon can be many eV wide, and another zero could have counted. Its energy hasn't been tested against measurement."], "values": {"unscreened_plasma_energy_of_free_electrons_eV": 2.16, "least_unscreened_plasma_energy_over_polarisations_eV": 1.74, "polarisation_of_plasmon_and_onset": "in the direction in which the crystal conducts best", "lowest_plasmon_eV": 11.82, "interband_onset_eV": null, "reflectance_percent": {"450 nm": 47, "550 nm": 51, "633 nm": 53, "650 nm": 53}, "permittivity_at_633_nm": {"ε1": 2.9, "ε2": 23}, "interband_ε2": {"0.5 eV": 62, "0.75 eV": 42, "1 eV": 32, "1.25 eV": 29, "1.5 eV": 23, "2 eV": 22, "3 eV": 15, "5 eV": 8.4}, "colour_CIELAB": {"L*": 77, "a*": 0, "b*": 4, "C*": 4}, "sunlight_absorbed_by_an_opaque_piece_percent": 46, "daylight_through_a_10_nm_film_percent": 24, "width_of_hyperbolic_range_eV": 0.0, "absorption_of_a_small_sphere_in_water_um2_per_um3": {"400 to 700 nm": 14, "700 to 1350 nm": 5.1}, "mean_interband_ε2_from_800_to_2500_nm": 36}, "structure": {"cell": {"a": 11.438, "b": 4.196, "c": 10.36, "beta": 118.41}, "sites": [["Y", "4i", 0.0242, 0, 0.1919], ["Y", "4i", 0.1816, 0, 0.5962], ["Sc", "4i", 0.2901, 0, 0.1277], ["Ir", "4i", 0.3641, 0, 0.9174], ["Ir", "4i", 0.4705, 0, 0.6075]], "relaxed_in": "r²SCAN", "starting_structure": "a calculated one from the Alexandria database"}, "ground_state": {"method": "r²SCAN", "program": "dft", "energy_above_hull_meV_per_atom": 57, "magnetic_order": "none"}, "notes_on_the_results": {"notes": ["The free electrons' plasma energy is 2.16 eV (2.5 at 6° from a, 2.2 along b and 1.7 nearly perpendicular to the ab plane). The plasmon is given for light polarised in the direction in which the crystal conducts best. That polarisation's ε₁ first rises through zero at 0.26 eV, but with an ε₂ of 103 that is too damped to count as a plasmon. The lowest zero that is sharp, or has little loss, is the plasmon at 11.82 eV.", "For light polarised in the direction in which the crystal conducts best, the ε₂ of the transitions between bands is already over 1 at 0.3 eV, the lowest energy that is looked at, so no onset is given. A clear window, in which it stays under 1 just above the plasmon, is looked for only where the plasmon lies under 5 eV.", "At 633 nm, depending on the polarisation, the reflectance runs from 49 to 58%, a contrast of 8 points by the unrounded values.", "The absorption of a small sphere of it in water has no strong, clear peak between 0.5 and 5 eV, but rises to 63 μm² per μm³ by 5 eV. The sphere's plasmon needs ε₁ near −3.5 and a small ε₂.", "From 2.04 eV to 2.93 eV, ε₁ is negative for one polarisation and positive for another, and that is the widest of several such stretches. But to count as hyperbolic it has to be larger in size than ε₂ in both, and no such range is 0.05 eV wide. Within that stretch it comes nearest at 2.43 eV, where ε is −4.3 + 18i at 13° from c and 4.2 + 18i at 41° from a."]}, "run_times": {"this_property": ["r²SCAN single point with independent-particle optics (10 atoms, 300 k-points, 180 bands, k·p interpolation between the k-points): 59 s on 16 vCPUs (AMD EPYC)."]}}